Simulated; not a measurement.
{"formula": "SrSnN2", "space_group": "I-42d", "property": "Bader charges", "method": {"name": "r²SCAN, with Bader's analysis of the density", "program": "our DFT code", "known_error": "In our tests on over 100 crystals, our DFT code's and VASP's mean charges of an element differed by 0.01 e in the median, and by about 0.3 e at most, in perchlorates, where our DFT code's match a calculation with all the electrons."}, "notes": ["A Bader charge is not an oxidation state: in a salt it's usually smaller, and in an alloy it also counts how the atoms share the space.", "Our own script averages the atoms' charges, and gives any maximum of the density on a bond between two like atoms of a non-metal or metalloid to those atoms.", "The values leave out spin–orbit coupling.", "The remaining notes are on the crystal's structure and ground state.", "The gap in r²SCAN is typically 20 to 30% too narrow, by our tests."], "values": {"mean_charges_e": {"Sr": 1.51, "Sn": 1.91, "N": -1.71}, "mean_basin_volumes_Å3": {"Sr": 17.9, "Sn": 14.8, "N": 17.6}}, "structure": {"cell": {"a": 5.926, "c": 7.742}, "sites": [["Sr", "4a", 0, 0, 0], ["Sn", "4b", 0, 0, 0.5], ["N", "8d", 0.3167, 0.25, 0.125]], "relaxed_in": "r²SCAN", "starting_structure": "a calculated one from the Alexandria database"}, "ground_state": {"method": "r²SCAN", "program": "our DFT code", "energy_above_hull_meV_per_atom": 0, "magnetic_order": "none"}, "run_times": {"this_property": ["Our DFT code, r²SCAN single point with Bader charges (8 atoms, 7×7×7 k-mesh): 11 s on 4 vCPUs (AMD EPYC)."]}}